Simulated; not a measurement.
{"material": "amorphous SiO₂/largely crystalline HfO₂ with an oxide layer of 50% La and 50% Th", "family": "dipole layers between amorphous silica and largely crystalline hafnia", "design": {"dopant": "Th", "codopant": "La", "share": 50}, "added_cations_1e14_per_cm2": {"La": 3.63, "Th": 3.63}, "method": "Learned potentials made this structure. NEP89 quenched the two films, and PET-MAD relaxed them, and then, with every mass set to 25 u, melted the middle of the stack at 5000 K, held it at 3200 K for 4.5 ps, cooled it to 1400 K in 9 ps and then to 100 K, and relaxed it. r²SCAN at 500 eV (PAW, Γ point, dipole correction) then relaxed it for up to 12 steps, towards 0.12 eV/Å. Atoms tagged 0 stayed where the potentials put them, and those tagged 2 moved as one body. The undoped stacks' and crystalline oxides' values were calculated beforehand in the DFT code, with the same PAW files. A threshold shift is the vacuum step of a blank, which is the same stack with a layer of HfO₂, less this stack's.", "check_against_measurements": "This method missed its check: for six elements, differences between mean shifts were 0.32 V off, where 0.25 was allowed and predicting no change gives 0.44. That supports a large change's direction, and not its size. The other quantities are unchecked. No measured shift was compared for Th.", "limits": "There is no silicon channel, gate metal or fixed charge, and the layer was put at the interface by hand. The potentials have no explicit long-range electrostatics. PET-MAD's energies favour large dipoles more than r²SCAN's do, so it probably exaggerates differences between layers. The slab's free faces can set its gap. The melt's height is fixed by an assumed volume for each oxide, which the added thickness mostly repeats.", "note": "This is one small glass. Its step scatters from glass to glass by 0.6 to 1.2 V, depending on the layer, so only the mean of many is a prediction. A state's shares are as the DFT code divides it among the atoms, and another division would give other shares.", "zero_of_the_shifts": "The blank only adds HfO₂ to HfO₂, which should shift nothing, yet its vacuum step lies 0.26 ± 0.05 V from that of the stack with no layer, for an unknown cause. So the zero of these shifts is unsure by about that much, and those from the blank were mostly more negative than the measured ones.", "threshold_shift_of_all_cells_V": {"mean": -0.472, "standard_error": 0.069, "cells": 128, "mean_from_the_stack_with_no_layer": -0.207}, "r2SCAN": {"vacuum_step_hafnia_less_silica_eV": -1.475, "slab_gap_eV": 3.746, "highest_filled_state_shares": {"O": 0.94, "Si": 0.03, "Hf": 0.0, "La": 0.01, "Th": 0.02}, "lowest_empty_state_shares": {"O": 0.4, "Si": 0.0, "Hf": 0.59, "La": 0.0, "Th": 0.0}, "threshold_shift_V": -0.11, "largest_force_left_eV_per_angstrom": 0.071, "dopants": {"La": {"effective_coordination_number": 5.22, "oxygen_bond_angstrom": 2.436, "share_of_its_oxygens_on_Si": 0.3, "share_of_its_oxygens_on_Hf": 0.5}, "Th": {"effective_coordination_number": 5.6, "oxygen_bond_angstrom": 2.315, "share_of_its_oxygens_on_Si": 0.38, "share_of_its_oxygens_on_Hf": 0.48}}, "Si_O_Si_bridges": 42, "oxygens_on_one_Si": 12, "O_O_bonds": 0}, "structure_from_the_learned_potentials": {"cell_angstrom": [10.5, 10.5, 30.0], "elements": "O O Si O O O O Si O O O Si O O O Si O Si Si O O O O O O O Si O Si Si O O O Si O O Si O Si O Si O O O O Si O O Si O Si O O O O Si O O Si O O Si Si O O Si Si O Si Si O O O Hf O Hf O Hf Hf Hf Hf Hf O O O O O Hf O O O O O O O Hf O Hf O Hf O Hf O O Hf O Hf O Hf O O O Hf O O O O Hf O O O O O Hf O Hf Hf O O O Hf O Hf O O O O Hf O Hf O O O O O O O O La O O La Th O La O O O O Th La O Th O O Th", "tags": "0111011001111001111101001101100101010000011001100000110001111011000011011112221212222212111212112221222111221211112221221212112112111111222221211111111111111111111111", "positions_angstrom": [[8.967, 6.445, 8.432], [0.918, 0.345, 14.854], [2.254, 2.686, 11.694], [4.919, 6.945, 9.877], [9.405, 0.626, 8.319], [0.264, 5.816, 16.414], [9.428, 5.16, 10.656], [9.169, 3.607, 6.564], [5.308, 5.463, 5.605], [0.098, 4.593, 13.957], [7.856, 10.11, 13.057], [8.258, 5.997, 11.478], [1.36, 1.852, 12.717], [7.286, 8.563, 8.196], [1.901, 3.538, 7.845], [1.932, 0.613, 13.643], [8.393, 0.5, 10.646], [2.028, 4.333, 9.211], [9.609, 10.444, 9.761], [2.792, 9.534, 9.981], [4.008, 9.13, 7.685], [3.604, 4.716, 9.411], [6.119, 5.39, 8.037], [0.86, 5.498, 9.106], [3.116, 7.144, 12.009], [6.434, 0.869, 18.404], [3.455, 10.267, 8.681], [5.798, 2.89, 10.666], [1.551, 9.45, 11.061], [6.698, 5.622, 6.486], [3.082, 10.198, 5.523], [0.524, 0.125, 10.511], [2.336, 0.606, 7.857], [7.456, 0.667, 11.949], [7.866, 4.524, 6.138], [3.434, 0.817, 14.219], [9.377, 0.523, 6.692], [7.292, 7.122, 6.13], [1.704, 3.716, 6.243], [3.676, 7.601, 5.39], [1.979, 0.696, 6.262], [0.786, 8.058, 11.238], [5.547, 7.912, 12.446], [3.804, 6.419, 7.569], [4.608, 0.813, 9.203], [4.167, 4.559, 12.983], [5.884, 0.457, 11.498], [8.884, 2.026, 6.239], [8.414, 7.812, 9.107], [9.402, 3.874, 8.149], [4.685, 5.792, 8.761], [0.396, 0.261, 6.114], [1.527, 3.33, 10.395], [2.73, 4.042, 12.461], [2.661, 4.949, 5.68], [9.754, 5.168, 9.054], [0.123, 4.007, 5.881], [5.368, 3.46, 13.257], [10.475, 4.371, 15.51], [4.899, 5.398, 11.84], [7.726, 7.173, 10.474], [7.172, 8.71, 6.562], [6.531, 3.387, 12.057], [3.523, 1.785, 11.298], [8.358, 9.813, 6.193], [4.127, 9.036, 6.069], [3.829, 6.07, 5.987], [2.122, 2.226, 5.686], [4.639, 6.97, 11.488], [4.96, 1.472, 10.637], [5.762, 9.239, 5.896], [9.543, 8.858, 9.442], [6.958, 9.692, 20.698], [5.555, 8.219, 20.429], [5.739, 7.122, 15.075], [3.933, 9.434, 23.076], [0.431, 5.553, 24.556], [2.18, 1.597, 24.179], [8.857, 6.028, 17.206], [7.428, 4.19, 23.086], [5.688, 5.094, 20.468], [2.181, 6.85, 24.184], [9.171, 5.6, 22.604], [7.433, 7.998, 24.61], [9.169, 0.349, 22.592], [0.431, 7.995, 24.606], [3.944, 9.36, 20.994], [0.43, 4.187, 23.081], [6.99, 5.313, 17.601], [2.171, 9.555, 18.802], [10.012, 9.615, 17.997], [5.684, 8.319, 22.795], [9.693, 2.014, 18.067], [2.18, 5.599, 22.6], [0.416, 6.839, 20.73], [2.116, 5.241, 17.183], [7.428, 2.745, 24.608], [7.43, 9.436, 23.076], [9.177, 3.073, 22.792], [9.082, 5.808, 20.5], [9.18, 8.32, 22.792], [0.43, 9.435, 23.077], [7.425, 0.303, 24.55], [0.273, 4.305, 20.986], [3.569, 2.924, 19.001], [0.645, 9.62, 20.896], [9.176, 1.599, 24.178], [5.679, 3.073, 22.794], [2.406, 0.23, 20.489], [5.682, 5.602, 22.602], [8.954, 4.156, 16.112], [3.802, 5.332, 14.326], [6.273, 1.081, 20.38], [1.182, 3.538, 16.242], [3.932, 0.3, 24.549], [2.182, 3.07, 22.789], [0.431, 2.743, 24.601], [0.423, 8.428, 19.293], [5.678, 0.35, 22.59], [3.931, 7.994, 24.606], [3.466, 9.38, 16.324], [2.181, 8.32, 22.792], [7.506, 4.439, 21.041], [5.682, 6.849, 24.188], [6.956, 6.769, 20.343], [3.502, 8.254, 17.853], [5.678, 1.596, 24.179], [4.168, 1.427, 20.317], [1.372, 1.825, 19.824], [0.422, 0.302, 24.549], [9.977, 2.671, 19.924], [5.375, 8.584, 18.491], [2.168, 5.771, 20.473], [1.857, 6.97, 18.604], [3.796, 4.296, 20.957], [9.193, 7.174, 18.869], [7.427, 5.553, 24.566], [9.179, 6.85, 24.188], [3.927, 2.742, 24.608], [3.931, 4.186, 23.083], [2.178, 0.347, 22.596], [6.156, 2.921, 16.134], [3.93, 5.552, 24.558], [6.702, 9.855, 15.71], [7.559, 2.213, 12.484], [3.254, 1.527, 17.67], [3.526, 6.626, 16.656], [8.061, 2.0, 20.246], [7.684, 9.322, 17.661], [1.487, 7.247, 14.249], [8.319, 7.541, 16.124], [1.054, 0.888, 17.017], [5.385, 5.127, 15.951], [5.608, 3.445, 19.255], [3.526, 8.075, 14.246], [2.027, 4.396, 19.01], [7.3, 4.788, 11.938], [8.867, 6.734, 12.778], [9.223, 4.459, 18.98], [7.56, 2.946, 17.796], [4.889, 0.892, 15.945], [4.16, 6.651, 20.136], [7.324, 8.243, 14.045], [3.816, 4.114, 17.261], [2.092, 9.859, 12.566], [0.873, 6.266, 12.553]]}, "structure_after_r2SCAN": {"cell_angstrom": [10.5, 10.5, 30.0], "elements": "O O Si O O O O Si O O O Si O O O Si O Si Si O O O O O O O Si O Si Si O O O Si O O Si O Si O Si O O O O Si O O Si O Si O O O O Si O O Si O O Si Si O O Si Si O Si Si O O O Hf O Hf O Hf Hf Hf Hf Hf O O O O O Hf O O O O O O O Hf O Hf O Hf O Hf O O Hf O Hf O Hf O O O Hf O O O O Hf O O O O O Hf O Hf Hf O O O Hf O Hf O O O O Hf O Hf O O O O O O O O La O O La Th O La O O O O Th La O Th O O Th", "tags": "0111011001111001111101001101100101010000011001100000110001111011000011011112221212222212111212112221222111221211112221221212112112111111222221211111111111111111111111", "positions_angstrom": [[8.967, 6.445, 8.432], [0.93, 0.342, 14.848], [2.291, 2.72, 11.702], [4.942, 6.924, 9.896], [9.405, 0.626, 8.319], [0.489, 5.859, 16.494], [9.448, 5.144, 10.652], [9.169, 3.607, 6.564], [5.308, 5.463, 5.605], [0.299, 4.682, 13.99], [7.893, 10.135, 13.048], [8.293, 5.986, 11.474], [1.412, 1.918, 12.764], [7.286, 8.563, 8.196], [1.901, 3.538, 7.845], [1.963, 0.646, 13.658], [8.36, 0.448, 10.6], [2.027, 4.333, 9.211], [9.612, 10.43, 9.748], [2.795, 9.551, 9.985], [4.008, 9.13, 7.685], [3.598, 4.727, 9.423], [6.119, 5.39, 8.037], [0.86, 5.498, 9.106], [3.162, 7.18, 12.009], [6.725, 0.84, 18.355], [3.455, 10.267, 8.681], [5.813, 2.893, 10.625], [1.56, 9.502, 11.068], [6.698, 5.622, 6.486], [3.082, 10.198, 5.523], [0.512, 0.158, 10.517], [2.336, 0.606, 7.857], [7.466, 0.657, 11.92], [7.866, 4.524, 6.138], [3.45, 0.822, 14.284], [9.377, 0.523, 6.692], [7.292, 7.122, 6.13], [1.704, 3.716, 6.243], [3.676, 7.601, 5.39], [1.979, 0.696, 6.262], [0.791, 8.114, 11.242], [5.6, 7.99, 12.437], [3.804, 6.419, 7.569], [4.608, 0.813, 9.203], [4.23, 4.547, 13.03], [5.88, 0.476, 11.515], [8.884, 2.026, 6.239], [8.414, 7.812, 9.107], [9.402, 3.874, 8.149], [4.685, 5.792, 8.761], [0.396, 0.261, 6.114], [1.536, 3.338, 10.405], [2.807, 4.093, 12.412], [2.661, 4.949, 5.68], [9.754, 5.168, 9.054], [0.123, 4.007, 5.881], [5.419, 3.417, 13.221], [10.734, 4.439, 15.543], [4.964, 5.467, 11.953], [7.755, 7.175, 10.488], [7.172, 8.71, 6.562], [6.566, 3.37, 12.011], [3.537, 1.794, 11.302], [8.358, 9.813, 6.193], [4.127, 9.036, 6.069], [3.829, 6.07, 5.987], [2.122, 2.226, 5.686], [4.696, 7.015, 11.513], [4.967, 1.478, 10.628], [5.762, 9.239, 5.896], [9.566, 8.845, 9.416], [7.158, 9.668, 20.66], [5.785, 8.158, 20.45], [5.864, 7.07, 14.989], [4.167, 9.368, 23.105], [0.666, 5.486, 24.584], [2.414, 1.531, 24.208], [9.066, 6.015, 17.256], [7.663, 4.124, 23.115], [5.925, 5.011, 20.474], [2.416, 6.783, 24.213], [9.405, 5.534, 22.633], [7.667, 7.931, 24.639], [9.403, 0.283, 22.621], [0.665, 7.929, 24.635], [4.151, 9.25, 21.032], [0.665, 4.12, 23.11], [7.204, 5.225, 17.657], [2.407, 9.521, 18.826], [10.271, 9.589, 18.017], [5.918, 8.253, 22.824], [10.034, 2.076, 17.995], [2.414, 5.533, 22.629], [0.617, 6.781, 20.741], [2.356, 5.238, 17.245], [7.662, 2.678, 24.637], [7.664, 9.37, 23.105], [9.412, 3.007, 22.821], [9.255, 5.802, 20.535], [9.414, 8.253, 22.821], [0.664, 9.368, 23.106], [7.659, 0.236, 24.579], [0.557, 4.253, 21.033], [3.792, 2.868, 19.06], [0.881, 9.55, 20.928], [9.411, 1.533, 24.207], [5.913, 3.007, 22.823], [2.654, 0.149, 20.524], [5.916, 5.535, 22.631], [9.212, 4.174, 16.128], [3.872, 5.194, 14.441], [6.546, 1.103, 20.313], [1.485, 3.622, 16.215], [4.166, 0.234, 24.578], [2.416, 3.004, 22.818], [0.665, 2.677, 24.63], [0.655, 8.386, 19.318], [5.912, 0.284, 22.619], [4.165, 7.928, 24.635], [3.641, 9.411, 16.366], [2.415, 8.254, 22.821], [7.744, 4.375, 21.072], [5.916, 6.782, 24.217], [7.21, 6.708, 20.408], [3.731, 8.238, 17.862], [5.913, 1.529, 24.208], [4.417, 1.286, 20.287], [1.677, 1.767, 19.832], [0.657, 0.236, 24.578], [10.306, 2.681, 19.858], [5.604, 8.505, 18.504], [2.351, 5.681, 20.502], [2.12, 6.927, 18.667], [4.024, 4.211, 20.969], [9.376, 7.192, 18.9], [7.662, 5.487, 24.595], [9.414, 6.784, 24.217], [4.162, 2.676, 24.637], [4.165, 4.12, 23.112], [2.412, 0.281, 22.625], [6.369, 2.93, 16.144], [4.165, 5.486, 24.587], [6.864, 9.792, 15.727], [7.613, 2.211, 12.419], [3.522, 1.596, 17.611], [3.696, 6.664, 16.623], [8.412, 1.956, 20.164], [7.916, 9.283, 17.69], [1.559, 7.335, 14.224], [8.46, 7.477, 16.144], [1.331, 0.788, 17.001], [5.581, 5.133, 15.969], [5.915, 3.243, 19.4], [3.588, 8.114, 14.256], [2.174, 4.31, 19.034], [7.324, 4.777, 11.901], [8.921, 6.696, 12.776], [9.478, 4.478, 19.004], [7.847, 2.904, 17.763], [5.089, 0.898, 15.887], [4.423, 6.561, 20.178], [7.458, 8.245, 14.056], [4.155, 4.266, 17.519], [2.125, 9.921, 12.557], [0.97, 6.307, 12.52]]}, "run_times": ["melt and quench of 2 cells with the learned potential PET-MAD, 64 runs (166 atoms): 2,621 to 6,286 s each on 4 vCPUs (AMD EPYC, Intel Xeon).", "r²SCAN relaxation, 128 runs (166 atoms): 142 to 2,035 s each on 16 vCPUs (AMD EPYC, Intel Xeon).", "HSE06 single point, 4 runs (166 atoms): 445 to 639 s each on 16 vCPUs (AMD EPYC)."]}